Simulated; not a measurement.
{"formula": "Re4Si7", "space_group": "Cm", "property": "an insulator's quasiparticle gap, as photoemission measures it", "method": {"name": "G₀W₀, starting from the crystal as relaxed in HSE06", "program": "dft", "settings": {"start": "HSE06"}, "as_run": ["G₀W₀ from HSE06, by the DFT code, on the structure that HSE06 relaxed in the DFT code, with the screening's full dependence on frequency and without spin–orbit coupling or phonons."], "by_quantity": ["band gap, least direct gap: G₀W₀ from HSE06"], "in_general": "One step of many-body perturbation theory corrects a starting functional's band edges for screened exchange and correlation. Excitons, phonons and spin–orbit coupling, which usually lower absorption edges, are left out. Started from r²SCAN it averaged 0.1 eV above 24 simple solids' measured gaps, and started from HSE06 0.3, scattering by 0.2. From r²SCAN, shallow filled d levels left gaps too narrow, by 1.4 eV in CuCl and 0.5 in ZnO, probably partly because our basis is incomplete. The DFT code calculates the quasiparticle levels. Our own scripts extrapolate them in plane waves and k-points, interpolate the corrections onto the crystal's denser bands, and for heavy atoms may estimate spin–orbit coupling from its effect in r²SCAN.", "caveats": ["Those differ slightly, which adds to the error of any difference between the runs, and can by itself fail a check.", "The semiconductor called ReSi₂ lacks an eighth of that Si. This is Re₄Si₇, with those vacancies ordered."]}, "notes": ["G₀W₀ from HSE06, by the DFT code, on the structure that HSE06 relaxed in the DFT code, with the screening's full dependence on frequency and without spin–orbit coupling or phonons.", "Spin–orbit coupling on Re can narrow the gap by tenths of an eV or more where its p or d states form a band edge, above all a degenerate one."], "caution": "Some of these results are doubtful; see the notes after them.", "values": {"band_gap_by_G₀W₀_from_HSE06_in_eV": 0.2, "least_direct_gap_by_G₀W₀_from_HSE06_in_eV": 0.44, "excess_of_the_least_direct_gap_over_the_band_gap_by_G₀W₀_from_HSE06_in_eV": 0.24}, "structure": {"cell": {"a": 23.096, "b": 3.127, "c": 8.272, "beta": 92.85}, "sites": [["Re", "2a", 0, 0, 0], ["Re", "2a", 0.1163, 0, 0.8598], ["Re", "2a", 0.2458, 0, 0.7404], ["Re", "2a", 0.3711, 0, 0.6075], ["Re", "2a", 0.4971, 0, 0.4789], ["Re", "2a", 0.622, 0, 0.3697], ["Re", "2a", 0.7459, 0, 0.2569], ["Re", "2a", 0.8704, 0, 0.115], ["Si", "2a", 0.038, 0, 0.2848], ["Si", "2a", 0.0779, 0, 0.5743], ["Si", "2a", 0.1742, 0, 0.1255], ["Si", "2a", 0.203, 0, 0.4498], ["Si", "2a", 0.3284, 0, 0.3122], ["Si", "2a", 0.3428, 0, 0.8921], ["Si", "2a", 0.4524, 0, 0.184], ["Si", "2a", 0.5306, 0, 0.78], ["Si", "2a", 0.5823, 0, 0.0732], ["Si", "2a", 0.6639, 0, 0.6782], ["Si", "2a", 0.7607, 0, 0.971], ["Si", "2a", 0.7896, 0, 0.5466], ["Si", "2a", 0.9156, 0, 0.4161], ["Si", "2a", 0.9256, 0, 0.7887]], "relaxed_in": "HSE06", "starting_structure": "a calculated one from the Materials Project"}, "notes_on_the_results": {"notes": ["Band gap by G₀W₀: 0.20 eV, indirect, from the zone-boundary point k = (1, 0, 0) to a point near k = (0.97, 0.16, 0). The least direct gap is 0.44 eV, at the zone-boundary point k = (1, 0, 0). Here k is in the reciprocal axes of the conventional cell.", "In HSE06, G₀W₀'s two edge states lie 0.38 eV apart. With bare exact exchange in place of HSE06's exchange and correlation they would lie 4.5 eV apart, so screening takes back 4.3 eV. The quasiparticles' weights Z are 0.78 at the top and 0.79 at the bottom.", "Convergence: 20 k-points, with the screening and the empty bands cut off at 100 eV, give an unconverged 0.00 eV. Extrapolating the mesh, from 10 and 20 points, changes that by −0.04 eV. Extrapolating the basis, by runs with harder PAW files and cutoffs of up to 260 eV on a coarser mesh, and by a remainder that is fitted to higher cutoffs in small cells, changes it by +0.24 eV. An edge lies between the mesh's points, where the correction is interpolated. The numerical error is about ±0.08 eV, mostly from the basis."], "on_the_method": {"caveats": ["An edge lies between the mesh's points, where the correction is interpolated. The numerical error is about ±0.08 eV, mostly from the basis."], "uncertainty_of_the_calculation": {"band gap": "0.08 eV"}}}, "run_times": {"this_calculation": ["G₀W₀@HSE06 quasiparticle energies with their ground state, 2 runs (22 atoms, 765 bands, 100 eV screening cutoff): 76 s (10 k-points) and 1.7 min (20 k-points) on 16 vCPUs.", "G₀W₀@HSE06 quasiparticle energies with their ground state (22 atoms, 3 k-points, 765 bands, 100 eV screening cutoff): 58 s on 4 vCPUs (Intel Xeon).", "G₀W₀@HSE06 quasiparticle energies with their ground state, 2 runs (22 atoms, 3 k-points): 20 min (873 bands, 105 eV screening cutoff) and 74 min (1,580 bands, 165 eV screening cutoff) on 16 vCPUs (Intel Xeon).", "G₀W₀@HSE06 quasiparticle energies with their ground state (22 atoms, 3 k-points, 2,984 bands, 260 eV screening cutoff): 41 min on 60 vCPUs (AMD EPYC).", "r²SCAN single point with band energies (22 atoms, 225 k-points, bands at 5 k-points): 27 s on 16 vCPUs (Intel Xeon).", "r²SCAN single point (22 atoms, 40 k-points): 24 s on 4 vCPUs (Intel Xeon).", "Together these used 67 vCPU-hours."]}}